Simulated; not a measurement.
{"formula": "Sr2MgNbO6", "space_group": "Fm-3m", "property": "magnetic ground state among collinear orders", "method": {"name": "r²SCAN", "program": "dft", "known_error": "On oxides and halides that come out as metals without a U in our tests, it told rightly whether a magnet has a net moment or is an antiferromagnet in 25 of 44, and gave moments to 32 of 38 that have no magnetic order. Its competing phases and elements may have used any of our builds. Put on one zero, their energies agreed within 0.13 meV per atom in nine of ten, but about one magnetic run in fifty ended in another state."}, "notes": ["The moments are spins alone, and a site's is that within a sphere whose radius is about 0.4 of its atom's shortest bond.", "r²SCAN can give a metal moments that are too large, or that the real one lacks, and can choose the wrong order."], "caution": "Some of these results are doubtful; see the notes after them.", "values": {"magnetic_order": "ferromagnetic", "kind_of_order_is_decided_in_this_method": true, "net_moment_μB_per_formula_unit": 1.0, "magnetisation_T": 0.091, "site_moments_μB": {"Nb": -0.04, "O": 0.17}, "spin_polarisation_at_fermi_level_percent": -92, "whole_band_gap_of_the_insulating_spin_eV": 4.32, "list_of_orders": [{"order": "parallel spins", "energy_meV_per_magnetic_atom": 0}, {"order": "no moments", "energy_meV_per_magnetic_atom": 4.7}]}, "structure": {"cell": {"a": 8.004}, "sites": [["Sr", "8c", 0.25, 0.25, 0.25], ["Mg", "4a", 0, 0, 0], ["Nb", "4b", 0.5, 0.5, 0.5], ["O", "24e", 0.2537, 0, 0]], "relaxed_in": "r²SCAN", "starting_structure": "a calculated one from the Open Quantum Materials Database"}, "ground_state": {"method": "r²SCAN", "program": "dft", "energy_above_hull_meV_per_atom": 91}, "notes_on_the_results": {"notes": ["By their coarse meshes of k-points, the list's energies can be several meV off.", "The polarisation is averaged over about 0.1 eV, and is negative since it favours the minority spin.", "This is the lowest state found from 11 collinear starts. The list's distances and energies, per O, are from rougher runs with fewer k-points, on the structure relaxed from parallel spins. With the full k-points, and relaxed only where that promised a gain, the best other state lies 5.1 meV per O higher.", "It is a half-metal, with its gap in the majority spin. The polarisation's average reaches an edge of that gap, so the polarisation isn't a half-metal's 100% in the other spin, and the crystal may only be near one. The crystal's carriers and moments are those of holes in its anions' p bands. A functional without exact exchange spreads such holes too far, and so can a hybrid on the same symmetric structure. A real crystal would probably trap them, on single anions or in bonds between two, and not be a magnetic metal."]}}